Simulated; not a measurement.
{"formula": "Ag2HgSiS4", "space_group": "Pmn2_1", "property": "spin–orbit splittings at the band edges", "method": {"name": "r²SCAN with spin–orbit coupling", "program": "dft", "known_error": "In our tests on 11 semiconductors with no atom heavier than tellurium, r²SCAN's split-off energies were typically 5% under the measured ones (in Carrier and Wei, arXiv:cond-mat/0403409), while its gaps are usually too narrow, and its spin splittings have had only one test against measurement (Sakano et al., arXiv:1205.3005)."}, "notes": ["The bands, and so the gap, were made self-consistent with spin–orbit coupling, with no atom moved.", "The remaining notes are on the crystal's structure and ground state.", "r²SCAN puts Cu's and Ag's filled d levels too high, so such a compound's gap is typically 0.6 to 1.1 eV too narrow, and can close."], "values": {"r²SCAN_gap_without_the_coupling_eV": 0.94, "r²SCAN_gap_with_the_coupling_eV": 0.93, "valence_top_at": "Γ", "conduction_bottom_at": "Γ", "valence_spin_splitting_meV": 0, "valence_spin_splitting_coefficient_α_eV_Å": "under 0.05", "conduction_spin_splitting_meV": 0, "conduction_spin_splitting_coefficient_α_eV_Å": "under 0.05"}, "structure": {"cell": {"a": 7.665, "b": 7.04, "c": 6.636}, "sites": [["Ag", "4b", 0.2412, 0.1707, 0], ["Hg", "2a", 0, 0.3673, 0.4858], ["Si", "2a", 0, 0.6756, 0.9825], ["S", "2a", 0, 0.3913, 0.8726], ["S", "2a", 0, 0.6852, 0.3037], ["S", "4b", 0.2252, 0.827, 0.8778]], "relaxed_in": "r²SCAN", "starting_structure": "a guess, made by putting other elements into another crystal's structure, and relaxing or resizing it with learned potentials"}, "ground_state": {"method": "r²SCAN", "program": "dft", "energy_above_hull_meV_per_atom": 0, "magnetic_order": "none"}, "notes_on_the_results": {"notes": ["Without the coupling, neither edge is a threefold level that lies clear of the other bands, so no split-off energy is given.", "Spins at the valence edge: the band's two branches lie within 1 meV of each other. Near Γ they have no splitting that is linear in k, or one with a coefficient under 0.05 eV Å. The fit gives about 0.045, which is too small to be resolved here.", "Spins at the conduction edge: the band's two branches lie within 1 meV of each other. Near Γ they have no splitting that is linear in k, or one with a coefficient under 0.05 eV Å. The fit gives about 0.029, which is too small to be resolved here."]}, "run_times": {"this_property": ["r²SCAN+SOC single point with band energies (16 atoms, 48 k-points, with a search for the band edges over many further k-points): 82 s on 16 vCPUs (AMD EPYC)."]}}